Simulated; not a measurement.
{"formula": "Na2Pd3Si", "space_group": "R-3m", "property": "orbital make-up of the electronic states", "method": {"name": "r²SCAN, with Löwdin's projections of the states", "program": "our DFT code", "known_error": "In our tests on 61 crystals, our DFT code and VASP agreed within 0.05 eV on a centre and 1 point on a share nine times in ten, but another choice of orbitals often changes a share by 10 to 60% of itself, and typically moves a centre by 0.1 eV, or by 0.3 for an early metal's d and 0.7 for a metal's p."}, "notes": ["Our DFT code projects the states on free atoms' orbitals, made orthogonal by Löwdin's method, and our own script averages over energy, so counts and shares are approximate.", "A shell's centre is the mean energy of the middle 80% of its filled states, over all its element's atoms, and its marks are the means around their 10% and 90% points. Its count includes its share of the bonds, so a formally empty shell has one too.", "Energies are from the Fermi level, and states are counted down to −12 eV, or −17 for Si 3p. A shell may have gaps between its marks, so its centre is a mean and needn't be a level. Weight in a distant band can pull a mark far out, and the centre too.", "Densities of states are of both spins, and are converged to about 5%, except beside narrow peaks and in dips. Those at the Fermi level are averaged over about 0.1 eV, so beside a steep edge they take in its tail.", "The rest of the states lies in shells that aren't named, such as most elements' outer s, or in no orbital, as between the atoms. Most metals' empty p shells aren't projected on, so their neighbours' counts and shares take in part of that weight."], "values": {"filled_shells": {"Pd 4d": {"electrons_per_atom": 9.4, "centre_eV": -2.87, "lower_mark_eV": -4.5, "upper_mark_eV": -1.6}, "Si 3p": {"electrons_per_atom": 2.9, "centre_eV": -3.31, "lower_mark_eV": -5.4, "upper_mark_eV": -0.5}}, "states_at_the_fermi_level_per_eV_per_atom": 0.38, "mean_states_per_eV_per_atom_in_ranges_from_the_fermi_level": {"−1.5 to 0 eV": 0.37, "−0.3 to 0 eV": 0.36, "0 to 0.3 eV": 0.4, "0 to 1.5 eV": 0.26}, "shares_at_the_fermi_level_percent": {"Pd 4d": 36, "Si 3p": 36, "the rest": 28}, "states_at_the_fermi_level_per_eV_per_atom_of_its_element": {"Pd 4d": 0.27, "Si 3p": 0.81}}, "structure": {"cell": {"a": 5.539, "c": 11.37}, "sites": [["Na", "6c", 0, 0, 0.3785], ["Pd", "9d", 0.5, 0, 0.5], ["Si", "3a", 0, 0, 0]], "relaxed_in": "r²SCAN", "starting_structure": "a calculated one from the Open Quantum Materials Database"}, "ground_state": {"method": "r²SCAN", "program": "our DFT code", "energy_above_hull_meV_per_atom": 0, "magnetic_order": "none"}, "notes_on_the_results": {"notes": ["Within 1.5 eV of the Fermi level the density of states, per eV and atom and averaged over about 0.1 eV, is highest (0.90) at the lower end of that range. Within 1.5 eV of the Fermi level it is lowest (0.15) at +1.20 eV."]}, "run_times": {"this_property": ["Our DFT code, r²SCAN single point with density of states (6 atoms, 8×8×8 k-mesh, 15×15×15 k-mesh for the density of states): 16 s on 16 vCPUs (Intel Xeon)."]}}